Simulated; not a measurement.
{"formula": "BaCa(CO3)2", "space_group": "P321", "property": "dielectric response", "method": {"name": "r²SCAN perturbation theory, at 0 K", "program": "dft", "known_error": "In our tests against measurements, in r²SCAN, electronic permittivities of main-group and closed-shell compounds were typically 4% too high (65 crystals), and static ones under 20 were 4% off (85, mostly measured at room temperature)."}, "notes": ["The indices and the reflectance, at normal incidence, hold well below the gap and above the vibrations, and the polarisability is by Clausius and Mossotti's relation. A single permittivity is a mean over directions, and the single index and the reflectance follow from the mean electronic permittivity. The principal indices are listed lowest first, and the birefringence is their spread.", "Tensors have x along a and y in the plane of a and b, and a Born tensor is that of the atom at its site's listed position, with a row for each direction of the field. An element's sites are numbered in the structure's order.", "The listed frequencies are harmonic, at Γ and transverse, with each degenerate set given once. Stability away from Γ wasn't calculated.", "The static permittivity is for a cell that keeps its shape, so it leaves out any part from a piezoelectric strain.", "The remaining notes are on the crystal's structure and ground state.", "The gap in r²SCAN is typically 20 to 30% too narrow, by our tests."], "values": {"static_permittivity": 7.58, "electronic_permittivity": 2.69, "ionic_permittivity": 4.89, "refractive_index": 1.64, "principal_refractive_indices": [1.542, 1.689, 1.689], "birefringence": 0.147, "reflectance_below_the_gap": 0.059, "electronic_polarisability_Å3_per_formula_unit": 11.5, "static_permittivity_tensor": [[7.86, 0, 0], [0, 7.86, 0], [0, 0, 7.02]], "electronic_permittivity_tensor": [[2.85, 0, 0], [0, 2.85, 0], [0, 0, 2.38]], "born_charges_e": [{"site": "Ba", "mean": 2.64, "tensor": [[2.8, 0, 0], [0, 2.6, -0.04], [0, -0.13, 2.51]]}, {"site": "Ca", "mean": 2.51, "tensor": [[2.54, 0, 0], [0, 2.61, 0.14], [0, -0.01, 2.39]]}, {"site": "C1", "mean": 2.05, "tensor": [[2.89, -0.03, 0], [0.03, 2.89, 0], [0, 0, 0.36]]}, {"site": "C2", "mean": 2.03, "tensor": [[2.87, -0.02, 0], [0.02, 2.87, 0], [0, 0, 0.34]]}, {"site": "C3", "mean": 2.02, "tensor": [[2.87, 0.04, 0], [-0.04, 2.87, 0], [0, 0, 0.31]]}, {"site": "O1", "mean": -1.56, "tensor": [[-1.61, 0.54, -0.03], [0.52, -2.1, 0.1], [-0.04, 0.13, -0.96]]}, {"site": "O2", "mean": -1.54, "tensor": [[-2.34, -0.08, 0.11], [-0.08, -1.37, -0.01], [0.09, 0, -0.92]]}, {"site": "O3", "mean": -1.5, "tensor": [[-1.51, -0.45, 0.08], [-0.4, -2.1, 0.2], [0.05, 0.12, -0.91]]}], "infrared_active_frequencies_cm-1": [74, 94, 103, 105, 120, 128, 142, 142, 147, 149, 165, 178, 183, 187, 192, 207, 210, 213, 224, 224, 232, 240, 244, 248, 255, 293, 688, 691, 694, 697, 700, 702, 848, 855, 890, 1073, 1075, 1097, 1403, 1419, 1430, 1445, 1500, 1516], "permittivity_that_each_adds": [0.0, 0.01, 0.05, 0.07, 0.12, 0.44, 0.0, 0.09, 0.09, 0.43, 0.03, 0.31, 0.13, 0.09, 0.04, 1.01, 0.0, 0.09, 0.19, 0.64, 0.38, 0.25, 0.02, 0.0, 0.01, 0.07, 0.0, 0.0, 0.0, 0.0, 0.0, 0.0, 0.02, 0.01, 0.0, 0.0, 0.0, 0.0, 0.0, 0.02, 0.0, 0.25, 0.0, 0.01], "other_optical_frequencies_cm-1": [104, 137, 149, 169, 220, 234, 245, 284, 848, 891, 894, 1074, 1076, 1100], "highest_polar_longitudinal_frequency_cm-1": 1557}, "measured": ["Measured on BaCa(CO3)2 (P21/m): highest zone-centre phonon 1511 cm⁻¹ (295 K, Raman scattering).", "Measured: refractive index 1.672 (paralstonite, at 589 nm, in the basal plane).", "Measured: refractive index 1.527 (paralstonite, at 589 nm, along c)."], "structure": {"cell": {"a": 8.69, "c": 6.125}, "sites": [["Ba", "3e", 0.3122, 0, 0], ["Ca", "3f", 0.6387, 0, 0.5], ["C", "2c", 0, 0, 0.2656], ["C", "2d", "1/3", "2/3", 0.1833], ["C", "2d", "1/3", "2/3", 0.6439], ["O", "6g", 0.0051, 0.8547, 0.2593], ["O", "6g", 0.1791, 0.6539, 0.1807], ["O", "6g", 0.1902, 0.5139, 0.6401]], "relaxed_in": "r²SCAN", "starting_structure": "a measured one from the Crystallography Open Database"}, "ground_state": {"method": "r²SCAN", "program": "dft", "energy_above_hull_meV_per_atom": 0, "magnetic_order": "none"}, "notes_on_the_results": {"notes": ["Of the 4.89 that the ions add to the mean permittivity, 1.01 comes from the vibration at 207 cm⁻¹ (kinetic energy 54% O and 37% Ca), 0.64 from that at 224 cm⁻¹ (57% O and 34% Ca) and 0.44 from that at 128 cm⁻¹ (70% O, 15% Ba and 14% C). The lowest vibration that adds 0.1 or more is at 120 cm⁻¹ (54% O and 31% Ba), and adds 0.12. The polar vibrations' mean frequency, weighted by what each adds and taken over inverse squares, is 183 cm⁻¹.", "The lowest optical vibration's kinetic energy is 63% Ba and 33% O, and the highest one's 72% C and 28% O."]}, "run_times": {"this_property": ["r²SCAN DFPT Γ-point phonons, permittivity and Born charges with their ground state (30 atoms, 36 k-points, further k-points of its own for the field's response): 93 s on 16 vCPUs (AMD EPYC)."]}}